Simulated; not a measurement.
{"formula": "La2CoGaO6", "space_group": "R-3", "property": "band gap", "method": {"name": "HSE06, without phonons or spin–orbit coupling, but for the values that name the coupling", "program": "dft", "known_error": "In our tests on eight compounds of Cr, Fe, Co or Ni without moments, HSE06's gap was always wider than the measured one, by 0.5 to 2.3 eV, about as much as it lay above plain r²SCAN's."}, "notes": ["If this gap lies between the filled and the empty d levels of Co, HSE06 may overstate it, since in pyrite it sets such levels over 1 eV farther apart than GW does (Zhang and Jiang, 2021, Front. Chem. 9, 747972).", "Coordinates of k are in the reciprocal axes of the conventional cell."], "structure": {"cell": {"a": 5.466, "c": 13.174}, "sites": [["La", "6c", 0, 0, 0.2495], ["Co", "3a", 0, 0, 0], ["Ga", "3b", 0, 0, 0.5], ["O", "18f", 0.0041, 0.4488, 0.7493]], "relaxed_in": "r²SCAN+U (U = 2.3 eV on Co)", "starting_structure": "a calculated one from the Materials Project"}, "values": {"band_gap_eV": 3.68, "gap_type": "direct", "valence_top_at": "zone-boundary point k = (0, 0.5, 1)", "conduction_bottom_at": "zone-boundary point k = (0, 0.5, 1)", "least_direct_gap_eV": 3.68, "band_gap_with_spin_orbit_eV": 3.67}, "ground_state": {"method": "r²SCAN+U", "program": "dft", "energy_above_hull_meV_per_atom": 0, "band_gap_eV": 2.42, "magnetic_order": "none"}, "notes_on_the_results": {"notes": ["The gap with spin–orbit coupling is HSE06's, less the 0.01 eV that the coupling takes from the gap in r²SCAN on this structure.", "The remaining notes are on the crystal's structure and ground state.", "The crystal's relaxation began in space group P-1 with 40 atoms in the primitive cell, and ended within 0.03 Å of the higher symmetry of space group R-3."]}, "run_times": {"this_property": ["HSE06 single point with band energies (10 atoms, 108 k-points, bands at 4 k-points): 13 s on 16 vCPUs (AMD EPYC).", "r²SCAN single point, 3 runs: from 13 s (10 atoms, 7×7×7 k-mesh) to 86 s (40 atoms, 112 k-points) on 16 vCPUs (Intel Xeon), summing to 2.0 min.", "r²SCAN single point with band energies (10 atoms, 108 k-points, bands at 261 k-points): 7 s on 16 vCPUs (AMD EPYC).", "r²SCAN single point with band energies (10 atoms, 108 k-points, bands at 21 k-points): 22 s on 4 vCPUs (Intel Xeon).", "r²SCAN+SOC single point with band energies (10 atoms, 108 k-points, with a search for the band edges over many further k-points): 37 s on 16 vCPUs (Intel Xeon).", "Together these used 49 vCPU-minutes.", "Of these, the runs added for a hybrid functional (methods run: HSE06) used 3.5 vCPU-minutes.", "Of these, the runs added for a study of the band edges with spin–orbit coupling (methods run: r²SCAN, r²SCAN+SOC) used 46 vCPU-minutes.", "A calculation may also rest on runs that weren't added for it."]}}